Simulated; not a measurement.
{"formula": "Cs3Ca2Cl6", "space_group": "I4/mmm", "property": "magnetic ground state among collinear orders", "method": {"name": "r²SCAN+rVV10", "program": "dft", "known_error": "On insulators without a U in our tests, it told rightly whether a magnet has a net moment or is an antiferromagnet in 124 of 135, missed measured ordered moments by 0.4 μB on average, and gave an order to 9 of 22 that really have none. Its competing phases and elements may have used any of our builds. Put on one zero, their energies agreed within 0.13 meV per atom in nine of ten, but about one magnetic run in fifty ended in another state."}, "notes": ["The moments are spins alone, and a site's is that within a sphere whose radius is about 0.4 of its atom's shortest bond.", "A label such as Cl2 counts that element's sites, in the structure's order."], "caution": "Some of these results are doubtful; see the notes after them.", "values": {"magnetic_order": "antiferromagnetic", "kind_of_order_is_decided_in_this_method": true, "net_moment_μB_per_formula_unit": 0.0, "site_moments_μB": {"Ca": [0.05, -0.05], "Cl2": [0.01, -0.01, 0.0]}, "list_of_orders": [{"order": "the ground state's order (spins opposed in half of the Ca–Ca pairs at 5.40 Å and half at 9.38 Å)", "energy_meV_per_magnetic_atom": -5.5}, {"order": "spins opposed in none of the Ca–Ca pairs at 5.40 Å and all at 9.38 Å", "energy_meV_per_magnetic_atom": 0.0}, {"order": "parallel spins", "energy_meV_per_magnetic_atom": 0}, {"order": "spins opposed in all of the Ca–Ca pairs at 5.40 Å and half at 9.38 Å", "energy_meV_per_magnetic_atom": 0.8}]}, "structure": {"cell": {"a": 5.396, "c": 26.312}, "sites": [["Cs", "2a", 0, 0, 0], ["Cs", "4e", 0, 0, 0.1808], ["Ca", "4e", 0, 0, 0.4129], ["Cl", "4e", 0, 0, 0.3098], ["Cl", "8g", 0, 0.5, 0.0887]], "relaxed_in": "r²SCAN+rVV10", "starting_structure": "a calculated one from the Alexandria database"}, "ground_state": {"method": "r²SCAN+rVV10", "program": "dft", "energy_above_hull_meV_per_atom": 53}, "notes_on_the_results": {"notes": ["By their coarse meshes of k-points, the list's energies can be several meV off.", "Spins are parallel out to 4.58 Å, and opposed in half of the Ca–Ca pairs at 5.40 Å and in half at 7.08 Å. Each spin is spread over several atoms or lies between them. The spin density's absolute value adds up to 0.94 μB per formula unit, and the moments within atomic spheres, without their signs, to 0.13. The state that counts as parallel spins has a net moment of 1.00 μB per formula unit.", "This is the lowest state found from 13 collinear starts. The list's distances and energies, per Ca, are from rougher runs with fewer k-points, on the structure relaxed from parallel spins. With the full k-points, and relaxed only where that promised a gain, this state lies 5.3 meV per Ca below parallel spins. Relaxing this order promised next to no gain, so its structure is the one to which the parallel start relaxed. Most of the moment lies outside the spheres of the atoms that count as magnetic, so these energies aren't couplings between those atoms' spins. The list leaves out the starts that lost their opposed spins, or that were compared only on other k-points."]}}